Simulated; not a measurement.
{"material": "amorphous SiO₂/largely crystalline HfO₂ with an oxide layer of 75% U and 25% Be", "family": "dipole layers between amorphous silica and largely crystalline hafnia", "design": {"dopant": "Be", "codopant": "U", "share": 75}, "added_cations_1e14_per_cm2": {"Be": 1.81, "U": 5.44}, "method": "Learned potentials made this structure. NEP89 quenched the two films, and PET-MAD relaxed them, and then, with every mass set to 25 u, melted the middle of the stack at 5000 K, held it at 3200 K for 4.5 ps, cooled it to 1400 K in 9 ps and then to 100 K, and relaxed it. r²SCAN at 500 eV (PAW, Γ point, dipole correction) then relaxed it for up to 12 steps, towards 0.12 eV/Å. Atoms tagged 0 stayed where the potentials put them, and those tagged 2 moved as one body. The undoped stacks' and crystalline oxides' values were calculated beforehand in the DFT code, with the same PAW files. A threshold shift is the vacuum step of a blank, which is the same stack with a layer of HfO₂, less this stack's.", "check_against_measurements": "This method missed its check: for six elements, differences between mean shifts were 0.32 V off, where 0.25 was allowed and predicting no change gives 0.44. That supports a large change's direction, and not its size. The other quantities are unchecked. No measured shift was compared for Be. No measured shift was compared for U.", "limits": "There is no silicon channel, gate metal or fixed charge, and the layer was put at the interface by hand. The potentials have no explicit long-range electrostatics. PET-MAD's energies favour large dipoles more than r²SCAN's do, so it probably exaggerates differences between layers. The slab's free faces can set its gap. The melt's height is fixed by an assumed volume for each oxide, which the added thickness mostly repeats.", "note": "This is one small glass. Its step scatters from glass to glass by 0.6 to 1.2 V, depending on the layer, so only the mean of many is a prediction. A state's shares are as the DFT code divides it among the atoms, and another division would give other shares.", "zero_of_the_shifts": "The blank only adds HfO₂ to HfO₂, which should shift nothing, yet its vacuum step lies 0.26 ± 0.05 V from that of the stack with no layer, for an unknown cause. So the zero of these shifts is unsure by about that much, and those from the blank were mostly more negative than the measured ones. This layer's mean shift is negative from the blank and positive from the stack with no layer, so the calculation doesn't show which way it moves a threshold.", "threshold_shift_of_all_cells_V": {"mean": -0.044, "standard_error": 0.062, "cells": 123, "mean_from_the_stack_with_no_layer": 0.228}, "r2SCAN": {"vacuum_step_hafnia_less_silica_eV": -1.395, "slab_gap_eV": 1.87, "highest_filled_state_shares": {"O": 0.9, "Si": 0.0, "Hf": 0.03, "U": 0.07, "Be": 0.0}, "lowest_empty_state_shares": {"O": 0.11, "Si": 0.0, "Hf": 0.0, "U": 0.88, "Be": 0.0}, "threshold_shift_V": -0.282, "largest_force_left_eV_per_angstrom": 0.899, "dopants": {"Be": {"effective_coordination_number": 3.05, "oxygen_bond_angstrom": 1.558, "share_of_its_oxygens_on_Si": 0.8, "share_of_its_oxygens_on_Hf": 0.0}, "U": {"effective_coordination_number": 3.88, "oxygen_bond_angstrom": 1.973, "share_of_its_oxygens_on_Si": 0.08, "share_of_its_oxygens_on_Hf": 0.65}}, "Si_O_Si_bridges": 43, "oxygens_on_one_Si": 10, "O_O_bonds": 0}, "structure_from_the_learned_potentials": {"cell_angstrom": [10.5, 10.5, 30.0], "elements": "O O O O Si O O Si Si Si O O Si O O O O Si Si O O O O O Si Si O Si O O O O O Si Si Si O Si Si Si Si O O O O O O Si O O O O O O O O O O Si Si Si O O Si O O Si O O O Si O O O Hf O O Hf O O O Hf O O Hf O Hf Hf O O O O Hf Hf Hf O O O Hf Hf O O O O O O O Hf Hf Hf Hf O O Hf Hf O O O O Hf O O Hf Hf O Hf O Hf O O O Hf O O O O O O Hf O O O O O O O O O O O U U O O U O Be Be U O O U O O O O O O U O O O", "tags": "0100101111100111011011101001101010000000011100100110101000010000011011102121121212222122211211122112222222111111122211111211211212121212222212111111111111111111111111111111", "positions_angstrom": [[6.782, 2.084, 7.542], [9.216, 8.399, 10.56], [2.41, 1.189, 8.339], [6.141, 0.869, 5.302], [1.335, 6.789, 12.338], [6.708, 7.78, 6.571], [5.372, 7.272, 12.429], [1.014, 2.531, 11.275], [0.011, 5.083, 9.874], [6.944, 6.844, 12.259], [2.209, 3.346, 12.005], [4.824, 8.987, 5.423], [7.979, 6.825, 6.989], [1.33, 3.685, 18.297], [4.554, 6.084, 10.094], [0.929, 5.894, 10.995], [10.348, 5.186, 8.224], [2.579, 0.332, 9.726], [8.457, 7.146, 9.873], [9.706, 1.882, 7.945], [1.646, 1.164, 10.729], [8.157, 7.758, 12.867], [9.055, 5.684, 10.251], [5.014, 4.557, 7.739], [5.22, 0.858, 11.161], [10.426, 5.354, 6.609], [1.465, 5.712, 6.157], [9.608, 4.1, 15.223], [2.112, 9.327, 9.385], [2.702, 5.34, 8.434], [0.296, 3.523, 10.211], [10.083, 3.88, 6.052], [2.722, 2.951, 16.082], [9.359, 0.531, 8.779], [7.016, 2.098, 5.929], [4.957, 0.007, 6.03], [5.346, 5.989, 5.481], [6.513, 0.741, 8.399], [1.21, 9.049, 8.062], [5.143, 7.518, 6.09], [9.977, 2.309, 6.398], [7.04, 6.998, 10.629], [9.241, 10.105, 12.715], [1.329, 6.362, 13.901], [9.336, 6.486, 6.113], [7.905, 10.429, 8.418], [6.004, 9.418, 17.656], [2.366, 6.455, 7.308], [0.948, 1.643, 6.063], [6.039, 0.05, 12.289], [6.158, 1.222, 9.896], [7.331, 5.355, 7.178], [0.385, 8.119, 12.446], [8.602, 1.874, 5.589], [3.899, 3.593, 9.96], [1.222, 7.476, 7.853], [6.362, 3.542, 5.529], [3.753, 7.246, 6.954], [2.174, 0.802, 6.743], [4.25, 6.388, 11.678], [5.979, 4.816, 6.459], [10.334, 9.829, 8.338], [5.356, 10.391, 7.628], [4.13, 4.898, 9.056], [1.809, 9.721, 6.715], [2.874, 7.146, 11.944], [3.747, 3.466, 11.572], [3.577, 0.885, 5.923], [9.374, 0.89, 10.323], [4.871, 5.694, 15.411], [9.38, 8.598, 12.153], [8.545, 7.534, 8.308], [7.612, 5.522, 22.871], [6.984, 5.401, 12.992], [2.36, 6.641, 23.168], [1.225, 9.154, 15.652], [9.112, 6.854, 21.078], [9.362, 1.39, 23.169], [5.792, 1.528, 21.052], [7.61, 8.048, 22.679], [6.598, 6.841, 16.706], [4.11, 4.058, 24.268], [4.102, 2.801, 22.685], [5.86, 8.014, 24.631], [2.36, 1.392, 23.169], [9.057, 1.297, 21.03], [5.862, 6.64, 23.163], [4.109, 9.307, 24.266], [2.363, 5.207, 24.698], [2.412, 7.203, 21.038], [1.975, 1.045, 14.426], [0.607, 8.048, 22.682], [4.406, 3.216, 20.528], [2.191, 9.297, 17.606], [0.502, 7.719, 20.542], [5.863, 5.206, 24.691], [0.608, 2.798, 22.687], [5.65, 3.531, 16.468], [7.48, 2.743, 17.194], [5.861, 1.39, 23.168], [9.361, 2.762, 24.639], [2.358, 8.014, 24.637], [5.86, 10.454, 24.694], [2.361, 10.456, 24.695], [4.11, 0.275, 22.876], [7.61, 2.798, 22.684], [6.094, 6.82, 21.106], [7.573, 2.449, 20.356], [5.337, 5.337, 17.568], [9.989, 0.388, 19.358], [5.089, 0.217, 19.11], [3.986, 0.085, 10.463], [9.669, 9.35, 20.824], [0.61, 9.303, 24.266], [7.611, 9.302, 24.264], [9.361, 10.453, 24.696], [2.07, 7.328, 17.122], [3.554, 1.543, 19.692], [6.199, 4.098, 20.751], [7.519, 5.576, 20.185], [7.707, 7.332, 19.07], [7.611, 0.273, 22.877], [4.31, 7.771, 20.404], [0.739, 7.012, 15.731], [9.36, 8.011, 24.634], [7.796, 8.631, 20.587], [8.895, 4.096, 20.494], [7.612, 4.056, 24.264], [6.741, 9.374, 14.878], [9.36, 5.205, 24.693], [8.867, 2.105, 18.599], [0.611, 4.055, 24.271], [6.319, 1.829, 18.668], [5.86, 2.766, 24.636], [8.351, 9.835, 18.727], [0.611, 0.272, 22.876], [0.613, 5.52, 22.877], [2.359, 2.765, 24.641], [9.363, 6.639, 23.164], [4.102, 8.05, 22.682], [2.549, 3.984, 20.87], [4.11, 5.524, 22.876], [9.598, 4.241, 13.623], [7.226, 1.28, 15.888], [10.446, 2.03, 12.388], [0.52, 5.725, 19.886], [4.604, 2.165, 11.91], [9.323, 7.78, 16.486], [10.428, 5.221, 16.026], [7.086, 4.647, 18.388], [7.599, 8.489, 17.1], [0.623, 3.817, 20.281], [4.171, 3.871, 18.599], [8.018, 4.11, 15.704], [2.706, 2.286, 17.774], [4.284, 4.826, 12.337], [9.344, 2.929, 13.008], [9.392, 0.905, 11.809], [0.421, 0.577, 15.159], [3.566, 9.188, 19.193], [0.805, 9.064, 19.048], [7.235, 0.45, 14.028], [0.893, 1.85, 20.084], [3.691, 0.449, 17.384], [9.261, 10.372, 15.548], [6.047, 2.646, 13.933], [0.987, 0.618, 17.514], [5.857, 9.344, 20.426], [5.875, 4.364, 14.529], [10.067, 2.538, 15.555], [4.624, 6.54, 18.929], [8.175, 1.848, 12.977]]}, "structure_after_r2SCAN": {"cell_angstrom": [10.5, 10.5, 30.0], "elements": "O O O O Si O O Si Si Si O O Si O O O O Si Si O O O O O Si Si O Si O O O O O Si Si Si O Si Si Si Si O O O O O O Si O O O O O O O O O O Si Si Si O O Si O O Si O O O Si O O O Hf O O Hf O O O Hf O O Hf O Hf Hf O O O O Hf Hf Hf O O O Hf Hf O O O O O O O Hf Hf Hf Hf O O Hf Hf O O O O Hf O O Hf Hf O Hf O Hf O O O Hf O O O O O O Hf O O O O O O O O O O O U U O O U O Be Be U O O U O O O O O O U O O O", "tags": "0100101111100111011011101001101010000000011100100110101000010000011011102121121212222122211211122112222222111111122211111211211212121212222212111111111111111111111111111111", "positions_angstrom": [[6.782, 2.084, 7.542], [9.254, 8.343, 10.56], [2.41, 1.189, 8.339], [6.141, 0.869, 5.302], [1.403, 6.813, 12.217], [6.708, 7.78, 6.571], [5.389, 7.22, 12.432], [0.998, 2.484, 11.29], [-0.018, 5.057, 9.867], [6.94, 6.735, 12.207], [2.168, 3.336, 12.01], [4.824, 8.987, 5.423], [7.979, 6.825, 6.989], [1.807, 3.618, 17.798], [4.617, 6.071, 10.061], [0.942, 5.914, 10.911], [10.348, 5.186, 8.224], [2.583, 0.32, 9.71], [8.456, 7.124, 9.86], [9.706, 1.882, 7.945], [1.668, 1.147, 10.729], [8.181, 7.593, 12.853], [9.029, 5.653, 10.245], [5.014, 4.557, 7.739], [5.196, 0.886, 11.121], [10.426, 5.354, 6.609], [1.465, 5.712, 6.157], [9.646, 4.342, 14.977], [2.112, 9.318, 9.382], [2.702, 5.34, 8.434], [0.225, 3.5, 10.283], [10.083, 3.88, 6.052], [3.546, 3.563, 15.528], [9.359, 0.531, 8.779], [7.016, 2.098, 5.929], [4.957, 0.007, 6.03], [5.346, 5.989, 5.481], [6.513, 0.741, 8.399], [1.21, 9.049, 8.062], [5.143, 7.518, 6.09], [9.977, 2.309, 6.398], [7.029, 7.015, 10.593], [9.117, 10.042, 12.639], [1.593, 6.344, 13.744], [9.336, 6.486, 6.113], [7.905, 10.429, 8.418], [6.291, 9.572, 17.398], [2.366, 6.455, 7.308], [0.948, 1.643, 6.063], [5.995, 0.053, 12.249], [6.158, 1.259, 9.885], [7.331, 5.355, 7.178], [0.362, 8.066, 12.509], [8.602, 1.874, 5.589], [3.835, 3.591, 9.933], [1.222, 7.476, 7.853], [6.362, 3.542, 5.529], [3.753, 7.246, 6.954], [2.174, 0.802, 6.743], [4.257, 6.41, 11.619], [5.979, 4.816, 6.459], [10.334, 9.829, 8.338], [5.356, 10.391, 7.628], [4.13, 4.898, 9.056], [1.809, 9.721, 6.715], [2.9, 7.244, 11.734], [3.688, 3.477, 11.538], [3.577, 0.885, 5.923], [9.404, 0.914, 10.316], [5.262, 5.81, 15.24], [9.348, 8.514, 12.157], [8.545, 7.534, 8.308], [7.908, 5.607, 22.529], [6.932, 5.233, 12.81], [2.656, 6.726, 22.826], [1.466, 9.417, 15.349], [9.444, 6.93, 20.744], [9.658, 1.474, 22.827], [6.063, 1.648, 20.684], [7.906, 8.133, 22.337], [6.986, 7.027, 16.502], [4.406, 4.142, 23.926], [4.398, 2.886, 22.343], [6.156, 8.098, 24.289], [2.656, 1.477, 22.827], [9.338, 1.373, 20.723], [6.158, 6.724, 22.821], [4.405, 9.391, 23.924], [2.659, 5.292, 24.356], [2.718, 7.319, 20.661], [2.123, 1.641, 14.841], [0.903, 8.132, 22.34], [4.684, 3.359, 20.187], [2.486, 9.473, 17.322], [0.811, 7.788, 20.204], [6.159, 5.29, 24.349], [0.904, 2.883, 22.345], [5.985, 3.546, 16.349], [7.97, 2.897, 16.881], [6.157, 1.475, 22.826], [9.657, 2.847, 24.297], [2.654, 8.099, 24.295], [6.156, 10.539, 24.352], [2.657, 10.541, 24.353], [4.406, 0.36, 22.534], [7.906, 2.883, 22.342], [6.403, 6.952, 20.768], [7.895, 2.578, 20.046], [5.795, 5.481, 17.315], [10.324, 0.486, 19.108], [5.465, 0.403, 18.826], [3.995, 0.076, 10.429], [9.983, 9.423, 20.531], [0.906, 9.388, 23.924], [7.907, 9.387, 23.922], [9.657, 10.537, 24.354], [2.27, 7.534, 16.851], [3.919, 1.767, 19.172], [6.505, 4.221, 20.415], [7.868, 5.692, 19.915], [8.035, 7.475, 18.782], [7.907, 0.358, 22.535], [4.626, 7.934, 20.053], [0.94, 7.195, 15.468], [9.656, 8.096, 24.292], [8.087, 8.754, 20.308], [9.249, 4.202, 20.263], [7.908, 4.141, 23.922], [6.881, 9.386, 14.703], [9.656, 5.29, 24.351], [9.312, 2.29, 18.363], [0.907, 4.139, 23.928], [6.792, 1.914, 18.343], [6.156, 2.85, 24.294], [8.663, 10.0, 18.452], [0.907, 0.356, 22.534], [0.909, 5.605, 22.535], [2.655, 2.85, 24.299], [9.659, 6.724, 22.822], [4.398, 8.135, 22.34], [2.793, 4.111, 20.538], [4.406, 5.609, 22.534], [9.792, 4.256, 13.383], [7.431, 1.342, 15.692], [10.516, 1.902, 12.466], [0.841, 5.741, 19.468], [4.561, 2.184, 11.866], [9.651, 7.995, 16.222], [10.5, 5.451, 15.752], [7.553, 4.742, 18.111], [7.912, 8.69, 16.845], [0.928, 3.858, 19.863], [4.522, 4.122, 18.313], [8.038, 4.377, 15.342], [3.294, 2.553, 17.092], [4.199, 4.852, 12.292], [9.389, 2.936, 12.863], [9.358, 0.872, 11.801], [0.556, 0.831, 15.152], [3.893, 9.403, 18.849], [1.143, 9.201, 18.782], [7.265, 0.502, 13.876], [1.218, 1.952, 19.857], [4.05, 0.672, 16.892], [9.437, 10.49, 15.366], [5.926, 2.44, 13.902], [1.241, 0.76, 17.284], [6.165, 9.487, 20.127], [5.772, 4.217, 14.368], [9.902, 2.793, 15.614], [4.989, 6.739, 18.573], [8.191, 1.922, 12.76]]}, "run_times": ["melt and quench of 2 cells with the learned potential PET-MAD, 64 runs (172 atoms): 2,895 to 4,950 s each on 4 vCPUs (AMD EPYC, Intel Xeon).", "r²SCAN relaxation, 128 runs (172 atoms): 465 to 4,455 s each on 16 vCPUs (AMD EPYC, Intel Xeon).", "HSE06 single point, 4 runs (172 atoms): 569 to 924 s each on 16 vCPUs (AMD EPYC)."]}